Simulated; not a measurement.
{"formula": "ScInO3", "space_group": "R-3", "property": "point defect", "of": {"defect": "interstitial O"}, "method": {"name": "HSE06 supercell at one k-point, with the atoms held where r²SCAN left them after a search in PBEsol, and corrected for its size", "program": "VASP 6.6.1, with our DFT code for the band gap and the permittivities, and pydefect 0.10.1 for the correction", "known_error": "This sort of defect wasn't checked systematically, but donors' levels deeper than 0.1 eV were 0.3 eV from measured ones on average, and anion vacancies' 0.5 eV."}, "notes": ["Charges from +2 to −2 were calculated, in a supercell of 60 atoms whose images lie 9.6 Å apart. There, at one mean-value k-point, away from Γ, VASP relaxed 19 defect structures with PBEsol, and then, with r²SCAN, the best at each charge that the defect held. A relaxation stops, often at its first step in the second functional, once it is predicted to gain under 4 meV more in the first or 8 meV in the second, and that gain is counted. One that runs out of steps may have up to 50 meV left. The size correction (after Kumagai and Oba) uses a static permittivity of 14.4 to 16.0 by axis.", "Each charge's spin was chosen at a k-point that splits degenerate levels, and in PBEsol unless another came close there, so a higher one may be the true one. Only its likeliest places were calculated, so a lower one may have been missed. Only the nearest neighbours are listed, so longer bonds may be left out.", "The remaining notes are on the crystal's structure and ground state.", "The gap in r²SCAN is typically 20 to 30% too narrow, by our tests."], "caution": "Some of these results are doubtful; see the notes after them.", "values": {"host_band_gap_eV": 4.88, "stable_charges": [2, 1, 0, -2], "transition_levels": [{"charges": "+2/+1", "above_valence_band_eV": 0.2, "below_conduction_band_eV": 4.68}, {"charges": "+1/0", "above_valence_band_eV": 0.73, "below_conduction_band_eV": 4.15}, {"charges": "0/-2", "above_valence_band_eV": 3.17, "below_conduction_band_eV": 1.7}]}, "structure": {"cell": {"a": 5.418, "c": 14.408}, "sites": [["Sc", "6c", 0, 0, 0.1455], ["In", "6c", 0, 0, 0.3579], ["O", "18f", 0.0082, 0.3029, 0.7519]], "relaxed_in": "r²SCAN", "starting_structure": "a calculated one from the Open Quantum Materials Database"}, "ground_state": {"method": "r²SCAN", "program": "our DFT code", "energy_above_hull_meV_per_atom": 37, "magnetic_order": "none"}, "notes_on_the_results": {"notes": ["VASP then ran HSE06 on five of the defect's structures and on the perfect cell, with the atoms held. Those are the states that were stable in r²SCAN or might become so, and the hybrid hasn't tested any other charge. The valence-band top is the perfect cell's highest level, moved by r²SCAN's step from its k-point to the true top, and the gap of 4.9 eV is HSE06's by our DFT code.", "As the Fermi level rises through the gap, the defect's charge goes from +2 to +1, then 0, then −2. (+2/+1) lies 0.20 eV above the valence-band top and 4.68 eV below the conduction-band bottom. (+1/0) lies 0.73 eV above the valence-band top and 4.15 eV below the conduction-band bottom. (0/−2) lies 3.17 eV above the valence-band top and 1.70 eV below the conduction-band bottom. It takes more than one electron at once (negative U), and there the charge −1 lies 0.31 eV higher.", "Counting from the valence-band top, the study from r²SCAN's energies, in the same gap, has (+2/+1) at 0.45 eV; (+1/0) at 0.94 eV; (0/−2) at 3.03 eV.", "At a charge of −2, it has 2 Sc at 1.90 Å. At a charge of 0, it has 1 O at 1.51 Å, and one O atom has moved 0.9 Å away from it. At a charge of +1, with one unpaired electron and 72% of the atoms' spin on two O, it has 1 O at 1.44 Å. At a charge of +2, with two unpaired electrons and 54% of the atoms' spin on two O, it has 1 O at 1.39 Å.", "At a charge of +1, HSE06 leaves a force of 2.5 eV/Å, net of any in the perfect cell, on an atom, so that state might gain up to some tenths of an eV by relaxing.", "That near the valence-band top, and at so high a charge, (+2/+1) may not lie in the gap at all, given the error of the correction for the cell's size.", "In the study in r²SCAN, the last hole at a charge of +2 is bound hardly more deeply, if at all, than one that traps itself in the perfect crystal, which gains 0.43 eV with its self-interaction avoided. So it may belong or pass to the host, and that charge may not be stable. HSE06 often makes so wide a gap too narrow, by a few tenths of an eV or, in the widest, by over 2 eV, so levels may lie further from one edge or both than is given, and one just inside the true gap may be missed."]}, "run_times": {"this_property": ["Our DFT code, r²SCAN single point (10 atoms, 98 k-points): 6 s on 4 vCPUs (Intel Xeon 6975P-C).", "Our DFT code, HSE06 single point with band energies (10 atoms, 50 k-points, bands at 2 k-points): 25 s on 16 vCPUs (AMD EPYC).", "Our DFT code, r²SCAN single point with band energies (10 atoms, 196 k-points, bands at 4 k-points): 4 s on 4 vCPUs (AMD EPYC 9R45).", "Our DFT code, r²SCAN DFPT Γ-point phonons, permittivity and Born charges with their ground state (10 atoms, 98 k-points, further k-points of its own for the field's response): 34 s on 4 vCPUs (Intel Xeon Platinum 8488C).", "pydefect, finite-size charge corrections, 20 runs: 2 to 4 s each on 4 vCPUs (AMD EPYC), summing to 47 s.", "Its runs, timed or not, include those on the perfect crystal, and the semilocal search for the defect's structures."]}}